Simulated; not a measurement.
{"material": "amorphous SiO₂/largely crystalline HfO₂ with an oxide layer of 50% Sr and 50% Y", "family": "dipole layers between amorphous silica and largely crystalline hafnia", "design": {"dopant": "Sr", "codopant": "Y", "share": 50}, "added_cations_1e14_per_cm2": {"Sr": 3.63, "Y": 3.63}, "method": "Learned potentials made this structure. NEP89 quenched the two films, and PET-MAD relaxed them, and then, with every mass set to 25 u, melted the middle of the stack at 5000 K, held it at 3200 K for 4.5 ps, cooled it to 1400 K in 9 ps and then to 100 K, and relaxed it. r²SCAN at 500 eV (PAW, Γ point, dipole correction) then relaxed it for up to 12 steps, towards 0.12 eV/Å. Atoms tagged 0 stayed where the potentials put them, and those tagged 2 moved as one body. The undoped stacks' and crystalline oxides' values were calculated beforehand in the DFT code, with the same PAW files. A threshold shift is the vacuum step of a blank, which is the same stack with a layer of HfO₂, less this stack's.", "check_against_measurements": "This method missed its check: for six elements, differences between mean shifts were 0.32 V off, where 0.25 was allowed and predicting no change gives 0.44. That supports a large change's direction, and not its size. The other quantities are unchecked. Measured with Sr alone, in other stacks: the most negative of five caps of unknown dose (Kirsch et al., Applied Physics Letters, 2008), whose shifts were 0.25 to 0.6 V in size (Sivasubramani et al., VLSI Symposium 2007). Measured with Y alone, in other stacks: −0.14 V for 0.1 nm of its oxide, and −0.22 V for 0.7 nm (Zheng et al., IEEE Transactions on Electron Devices, 2022).", "limits": "There is no silicon channel, gate metal or fixed charge, and the layer was put at the interface by hand. The potentials have no explicit long-range electrostatics. PET-MAD's energies favour large dipoles more than r²SCAN's do, so it probably exaggerates differences between layers. The slab's free faces can set its gap. The melt's height is fixed by an assumed volume for each oxide, which the added thickness mostly repeats.", "note": "This is one small glass. Its step scatters from glass to glass by 0.6 to 1.2 V, depending on the layer, so only the mean of many is a prediction. A state's shares are as the DFT code divides it among the atoms, and another division would give other shares.", "zero_of_the_shifts": "The blank only adds HfO₂ to HfO₂, which should shift nothing, yet its vacuum step lies 0.26 ± 0.05 V from that of the stack with no layer, for an unknown cause. So the zero of these shifts is unsure by about that much, and those from the blank were mostly more negative than the measured ones.", "threshold_shift_of_all_cells_V": {"mean": -0.611, "standard_error": 0.078, "cells": 128, "mean_from_the_stack_with_no_layer": -0.346}, "r2SCAN": {"vacuum_step_hafnia_less_silica_eV": -1.428, "slab_gap_eV": 4.241, "highest_filled_state_shares": {"O": 0.95, "Si": 0.04, "Hf": 0.0, "Sr": 0.01, "Y": 0.0}, "lowest_empty_state_shares": {"O": 0.39, "Si": 0.0, "Hf": 0.61, "Sr": 0.0, "Y": 0.0}, "threshold_shift_V": 0.694, "largest_force_left_eV_per_angstrom": 0.262, "dopants": {"Sr": {"effective_coordination_number": 5.8, "oxygen_bond_angstrom": 2.6, "share_of_its_oxygens_on_Si": 0.7, "share_of_its_oxygens_on_Hf": 0.35}, "Y": {"effective_coordination_number": 5.17, "oxygen_bond_angstrom": 2.257, "share_of_its_oxygens_on_Si": 0.58, "share_of_its_oxygens_on_Hf": 0.47}}, "Si_O_Si_bridges": 40, "oxygens_on_one_Si": 16, "O_O_bonds": 0}, "structure_from_the_learned_potentials": {"cell_angstrom": [10.5, 10.5, 29.0], "elements": "O O Si O O O O O O O Si O O O Si Si O O Si Si O O Si Si O O Si O Si Si O Si Si Si Si Si O Si Si O Si O Si O O O O O Si O O O O O O Si O O O O O O O Si O O Si O O O O O O Hf Hf Hf O O O Hf O O O O O Hf O O O Hf Hf Hf O O O Hf O O O O O Hf O O O O O O O Hf O O O O Hf O Hf O O Hf Hf O O O Hf O O O O O Hf O Hf Hf Hf Hf O Hf O O O Hf O Hf O Sr O O Y O Y Sr O O O Y Y O O O Sr Sr", "tags": "101000101101001011110110100000111000111111111010111100001000001000010111221122212111221111121222212112122121221211111212211122222221111211122221111111111111111111", "positions_angstrom": [[8.448, 8.788, 9.969], [10.096, 2.97, 6.027], [0.943, 9.894, 11.344], [10.276, 7.886, 8.15], [8.275, 9.634, 7.507], [0.673, 5.413, 7.268], [8.236, 4.45, 10.45], [6.567, 9.819, 5.362], [0.94, 6.209, 9.744], [9.862, 9.849, 11.85], [7.968, 6.648, 6.376], [9.052, 3.144, 14.13], [10.433, 0.871, 7.571], [6.603, 4.826, 8.368], [5.91, 9.519, 16.287], [10.237, 1.318, 6.017], [7.117, 5.199, 13.983], [6.425, 2.611, 14.378], [7.112, 1.271, 10.372], [1.451, 4.839, 10.506], [8.426, 7.992, 5.52], [3.82, 10.422, 11.042], [7.6, 3.751, 14.586], [3.906, 7.888, 7.926], [1.901, 5.297, 11.986], [9.047, 0.356, 5.392], [1.273, 0.52, 8.402], [5.052, 3.951, 6.546], [8.095, 9.594, 5.894], [8.754, 8.41, 8.458], [6.353, 2.72, 10.307], [5.002, 9.518, 10.413], [3.122, 2.709, 9.615], [2.573, 0.771, 5.862], [4.541, 2.48, 6.997], [5.128, 10.182, 6.027], [1.546, 0.776, 11.977], [3.168, 1.046, 12.0], [8.351, 9.308, 11.499], [4.683, 0.129, 16.372], [6.658, 4.357, 9.976], [5.61, 8.545, 11.518], [2.509, 5.278, 13.568], [2.635, 4.258, 9.585], [1.352, 6.249, 14.275], [2.347, 10.496, 7.298], [6.085, 0.143, 9.711], [4.578, 6.407, 7.777], [9.332, 3.357, 9.971], [0.217, 3.768, 10.743], [5.822, 5.325, 10.91], [8.684, 1.833, 10.082], [7.896, 7.128, 7.945], [5.435, 1.147, 6.709], [3.135, 2.264, 6.201], [9.962, 4.317, 6.989], [7.511, 0.256, 11.678], [4.354, 2.448, 8.604], [2.32, 7.533, 7.687], [6.473, 6.124, 6.019], [8.878, 5.3, 6.266], [1.109, 0.936, 5.182], [4.21, 8.584, 9.336], [0.96, 6.769, 8.162], [9.624, 3.639, 8.436], [4.681, 8.892, 6.912], [5.628, 5.337, 7.169], [1.853, 1.865, 9.077], [3.78, 10.468, 5.103], [1.587, 8.612, 12.057], [2.401, 3.766, 14.176], [0.98, 10.018, 9.676], [5.809, 5.759, 21.886], [7.064, 2.257, 23.468], [8.688, 4.187, 17.887], [5.997, 2.16, 19.748], [8.532, 5.761, 22.073], [5.81, 2.258, 21.886], [5.772, 0.508, 23.843], [3.235, 7.443, 18.434], [5.77, 7.514, 23.842], [9.478, 9.366, 18.255], [3.989, 9.319, 18.482], [3.437, 2.434, 11.179], [0.517, 4.01, 23.834], [9.648, 7.51, 22.361], [4.675, 4.07, 20.159], [9.786, 5.938, 18.344], [9.757, 0.95, 15.917], [3.265, 0.771, 17.942], [8.631, 0.496, 17.464], [7.066, 9.256, 23.468], [7.041, 0.573, 19.034], [3.284, 2.26, 22.082], [5.812, 9.255, 21.884], [9.646, 4.01, 22.36], [0.518, 0.509, 23.835], [4.596, 7.493, 20.244], [8.534, 9.259, 22.074], [4.714, 2.223, 18.199], [5.519, 8.371, 15.208], [4.396, 7.512, 22.372], [9.777, 7.534, 20.231], [8.213, 7.508, 23.891], [2.958, 4.01, 23.894], [4.088, 4.107, 16.416], [5.77, 4.012, 23.843], [2.205, 2.663, 18.892], [8.211, 4.01, 23.886], [1.809, 9.258, 23.468], [10.231, 4.03, 20.158], [0.516, 7.509, 23.835], [10.437, 4.181, 16.617], [9.4, 2.231, 18.313], [6.077, 5.808, 19.718], [7.082, 7.62, 19.863], [0.451, 2.149, 19.683], [0.56, 5.754, 21.878], [7.217, 3.792, 19.438], [1.81, 5.757, 23.466], [7.065, 5.76, 23.468], [2.068, 5.489, 18.515], [4.717, 0.521, 20.292], [9.18, 7.363, 16.331], [9.647, 0.51, 22.362], [3.282, 9.262, 22.082], [2.957, 0.51, 23.897], [3.282, 5.761, 22.08], [0.556, 2.258, 21.88], [8.213, 0.508, 23.889], [4.398, 0.51, 22.373], [9.875, 0.524, 20.336], [8.411, 7.538, 18.143], [0.366, 9.32, 19.784], [5.725, 9.246, 19.649], [4.398, 4.012, 22.371], [1.552, 0.215, 18.982], [3.6, 4.057, 18.297], [2.379, 7.643, 16.672], [0.559, 9.255, 21.88], [8.53, 2.259, 22.074], [1.811, 2.259, 23.466], [2.956, 7.51, 23.895], [0.596, 5.926, 19.828], [1.719, 7.751, 19.697], [8.169, 0.836, 14.015], [7.259, 10.444, 16.043], [6.46, 8.711, 17.671], [4.27, 2.291, 15.127], [7.639, 3.905, 16.256], [0.57, 6.3, 16.356], [3.176, 8.548, 14.31], [7.282, 5.845, 18.009], [2.421, 1.548, 16.329], [3.703, 0.953, 13.492], [6.062, 6.655, 12.525], [0.566, 2.644, 15.334], [3.944, 6.098, 13.617], [4.66, 5.943, 18.25], [8.077, 8.071, 12.478], [10.377, 6.968, 12.43], [5.754, 5.9, 15.986]]}, "structure_after_r2SCAN": {"cell_angstrom": [10.5, 10.5, 29.0], "elements": "O O Si O O O O O O O Si O O O Si Si O O Si Si O O Si Si O O Si O Si Si O Si Si Si Si Si O Si Si O Si O Si O O O O O Si O O O O O O Si O O O O O O O Si O O Si O O O O O O Hf Hf Hf O O O Hf O O O O O Hf O O O Hf Hf Hf O O O Hf O O O O O Hf O O O O O O O Hf O O O O Hf O Hf O O Hf Hf O O O Hf O O O O O Hf O Hf Hf Hf Hf O Hf O O O Hf O Hf O Sr O O Y O Y Sr O O O Y Y O O O Sr Sr", "tags": "101000101101001011110110100000111000111111111010111100001000001000010111221122212111221111121222212112122121221211111212211122222221111211122221111111111111111111", "positions_angstrom": [[8.468, 8.891, 9.948], [10.096, 2.97, 6.027], [0.998, 9.937, 11.369], [10.276, 7.886, 8.15], [8.275, 9.634, 7.507], [0.673, 5.413, 7.268], [8.246, 4.534, 10.436], [6.567, 9.819, 5.362], [0.938, 6.283, 9.718], [9.906, 10.144, 11.781], [7.968, 6.648, 6.376], [9.695, 3.936, 13.787], [10.433, 0.871, 7.571], [6.603, 4.826, 8.368], [6.567, 10.274, 15.796], [10.237, 1.318, 6.017], [7.701, 5.756, 13.73], [7.071, 3.146, 13.953], [7.163, 1.336, 10.385], [1.513, 4.964, 10.454], [8.426, 7.992, 5.52], [3.836, 10.559, 10.919], [8.179, 4.288, 14.31], [3.906, 7.888, 7.926], [2.176, 5.464, 11.818], [9.047, 0.356, 5.392], [1.273, 0.52, 8.402], [5.052, 3.951, 6.546], [8.095, 9.594, 5.894], [8.754, 8.41, 8.458], [6.377, 2.758, 10.305], [5.033, 9.643, 10.328], [3.07, 2.797, 9.518], [2.573, 0.771, 5.862], [4.541, 2.48, 6.997], [5.128, 10.182, 6.027], [1.668, 0.812, 12.029], [3.259, 1.212, 11.906], [8.452, 9.458, 11.471], [5.442, 0.954, 16.015], [6.672, 4.369, 9.95], [5.595, 8.754, 11.531], [2.994, 5.545, 13.246], [2.591, 4.336, 9.416], [1.86, 6.276, 14.175], [2.347, 10.496, 7.298], [6.157, 0.219, 9.665], [4.578, 6.407, 7.777], [9.387, 3.469, 9.993], [0.275, 3.891, 10.756], [5.808, 5.341, 10.836], [8.744, 1.948, 10.193], [7.896, 7.128, 7.945], [5.435, 1.147, 6.709], [3.135, 2.264, 6.201], [9.962, 4.317, 6.989], [7.536, 0.351, 11.687], [4.354, 2.448, 8.604], [2.32, 7.533, 7.687], [6.473, 6.124, 6.019], [8.878, 5.3, 6.266], [1.109, 0.936, 5.182], [4.267, 8.61, 9.324], [0.96, 6.769, 8.162], [9.624, 3.639, 8.436], [4.681, 8.892, 6.912], [5.628, 5.337, 7.169], [1.821, 1.907, 9.028], [3.78, 10.468, 5.103], [1.5, 8.641, 12.122], [3.1, 4.01, 13.762], [1.048, 10.048, 9.7], [6.557, 6.547, 21.435], [7.812, 3.045, 23.016], [9.382, 4.912, 17.513], [6.719, 2.944, 19.312], [9.28, 6.549, 21.622], [6.558, 3.045, 21.434], [6.52, 1.296, 23.391], [3.972, 8.205, 17.986], [6.518, 8.302, 23.391], [10.121, 10.055, 17.722], [4.715, 10.068, 18.059], [3.391, 2.597, 11.088], [1.265, 4.797, 23.383], [10.396, 8.297, 21.909], [5.394, 4.844, 19.735], [10.404, 6.78, 17.929], [10.456, 1.647, 15.465], [3.998, 1.522, 17.617], [9.268, 1.223, 16.959], [7.814, 10.044, 23.016], [7.719, 1.328, 18.556], [4.032, 3.048, 21.63], [6.56, 10.042, 21.433], [10.395, 4.797, 21.908], [1.266, 1.296, 23.384], [5.344, 8.261, 19.785], [9.282, 10.046, 21.622], [5.431, 3.02, 17.804], [6.042, 9.073, 14.863], [5.144, 8.3, 21.921], [10.534, 8.316, 19.876], [8.962, 8.295, 23.439], [3.707, 4.797, 23.443], [4.662, 4.754, 15.978], [6.519, 4.799, 23.391], [2.916, 3.418, 18.537], [8.959, 4.797, 23.435], [2.557, 10.046, 23.016], [10.902, 4.806, 19.672], [1.265, 8.297, 23.384], [11.131, 4.846, 16.399], [10.044, 2.923, 17.892], [6.81, 6.571, 19.257], [7.843, 8.359, 19.3], [1.125, 2.9, 19.23], [1.308, 6.541, 21.427], [7.93, 4.618, 19.081], [2.558, 6.545, 23.015], [7.814, 6.547, 23.016], [2.73, 6.255, 18.072], [5.432, 1.3, 19.83], [9.919, 7.886, 15.643], [10.395, 1.298, 21.91], [4.03, 10.05, 21.63], [3.706, 1.298, 23.446], [4.031, 6.549, 21.629], [1.305, 3.045, 21.428], [8.961, 1.296, 23.438], [5.146, 1.298, 21.922], [10.548, 1.285, 19.885], [8.992, 8.269, 17.379], [0.988, 10.082, 19.312], [6.483, 10.012, 19.188], [5.146, 4.8, 21.919], [2.219, 0.977, 18.554], [4.277, 4.793, 17.883], [3.21, 8.282, 16.176], [1.307, 10.042, 21.428], [9.278, 3.046, 21.622], [2.559, 3.047, 23.015], [3.704, 8.297, 23.444], [1.249, 6.728, 19.392], [2.371, 8.55, 19.11], [9.048, 1.51, 13.424], [7.977, 11.091, 15.455], [7.175, 9.488, 17.177], [4.851, 2.823, 14.673], [8.253, 4.37, 15.968], [1.414, 6.934, 16.134], [3.795, 9.059, 13.716], [7.915, 6.561, 17.424], [3.086, 2.246, 16.036], [4.007, 1.187, 13.304], [6.32, 6.832, 12.193], [1.278, 3.329, 15.056], [4.368, 6.442, 13.278], [5.341, 6.66, 17.824], [8.191, 8.208, 12.411], [10.142, 6.913, 13.161], [6.211, 6.58, 15.552]]}, "run_times": ["melt and quench of 2 cells with the learned potential PET-MAD, 64 runs (162 atoms): 1,998 to 7,492 s each on 4 vCPUs (AMD EPYC, Intel Xeon).", "r²SCAN relaxation, 128 runs (162 atoms): 122 to 1,138 s each on 16 vCPUs (AMD EPYC, Intel Xeon).", "HSE06 single point, 4 runs (162 atoms): 464 to 1,174 s each on 16 vCPUs (AMD EPYC, Intel Xeon)."]}